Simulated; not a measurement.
{"material": "amorphous Hf₀.₆La₀.₄O₁.₈ on 4H-SiC", "family": "amorphous insulators on GaN and silicon carbide", "design": {"channel": "4H-SiC", "host": "Hf", "guest": "La", "share": 0.4, "nitrogen": 0}, "what": "one cell of amorphous Hf₀.₆La₀.₄O₁.₈", "formula": "Hf21La14O63", "method": "Quenched from the melt with the learned potential PET-MAD, which also gave the vibrations, and relaxed with its cell in r²SCAN (our DFT code). The gap with vibrations is from one snapshot, so its difference from the gap at rest is noisy. A gap is at Γ. It passes over one filled level for every 20 anions, and up to as many empty ones that are spread over fewer than ten atoms. The optical permittivity is from r²SCAN in VASP.", "check_against_measurements": {"summary": "Barriers for holes were compared with 18 photoemission values from three groups, mostly of simple oxides on GaN. A change of insulator within one group's values was 0.63 eV off, against 1.03 eV for predicting no change, but among the metal oxides alone it was hardly better than predicting no change. Barriers for electrons failed the same check (1.6 eV off, no better than no change), and oxynitrides, the interface's own dipole and the other properties are unchecked.", "properties": {"barrier for holes": {"bar": "missed, with an error in a change of 0.63 eV, where 0.5 was allowed and predicting no change gives 1.03", "least_change_taken_as_resolved": "0.65 eV"}}, "failed": {"barrier for electrons": "an error in a change of 1.63 eV, against a bar of 0.50 and 1.60 for predicting no change"}}, "known_limit": "Against 12 measured cases on GaN and SiC, ten of this method's conduction edges were within about 0.8 eV, as often high as low. MgO's was about 3 eV too low, and that of an oxide of Al and Ti 1.5 eV too high. So a change in the barrier for electrons between insulators was no better than predicting none.", "caveats": ["By our own rule, a cell is partly crystallised if its cations' strongest Bragg peak is over half a perfect crystal's. Glassy ones have 0.15 to 0.4 of it, and some lie between.", "The hybrid's gaps of these glasses can miss those of real films by about 2 eV either way. Silica's is 9.9 eV against a measured 8.9 (Afanas'ev and Stesmans, 2000), and MgO's barriers on GaN are 2.3 eV for holes and 0.1 for electrons, against a measured 1.2 and 2.8 (Supardan and colleagues, 2019)."], "quench_ps": 14.1, "partly_crystallised": false, "density_g_cm3": 7.778, "optical_permittivity_zz": 4.117, "gap_ev": {"r2scan": 4.358, "hse06": 5.463, "dielectric_dependent_pbe0": 6.146, "dielectric_dependent_pbe0_with_vibrations": 5.526}, "cations": {"Hf": {"anions_around": 6.0, "median_bond_angstrom": 2.089}, "La": {"anions_around": 7.357, "median_bond_angstrom": 2.526}}, "largest_force_left_ev_angstrom": 0.06, "structure_from_learned_potential": {"lattice_angstrom": [[11.232, 0.0, 0.0], [0.0, 11.232, 0.0], [0.0, 0.0, 11.232]], "sites_fractional": [["O", 0.7714, 0.3528, 0.5854], ["Hf", 0.2019, 0.0901, 0.3821], ["Hf", 0.6016, 0.2155, 0.0806], ["O", 0.8416, 0.0364, 0.8465], ["Hf", 0.6621, 0.6762, 0.3458], ["Hf", 0.8426, 0.603, 0.5772], ["O", 0.6243, 0.0568, 0.9954], ["O", 0.4525, 0.6055, 0.7182], ["La", 0.3503, 0.3474, 0.4291], ["O", 0.2317, 0.9862, 0.985], ["O", 0.0933, 0.0444, 0.7576], ["O", 0.4204, 0.947, 0.1869], ["O", 0.2501, 0.9163, 0.3948], ["O", 0.829, 0.7708, 0.6483], ["La", 0.5699, 0.4237, 0.7809], ["La", 0.9561, 0.9607, 0.6009], ["O", 0.4278, 0.181, 0.0134], ["O", 0.7393, 0.4968, 0.1883], ["O", 0.5039, 0.9456, 0.5777], ["Hf", 0.8214, 0.4053, 0.0601], ["O", 0.7363, 0.8566, 0.0233], ["Hf", 0.6546, 0.8478, 0.6017], ["O", 0.0971, 0.104, 0.5263], ["O", 0.7911, 0.5479, 0.7492], ["O", 0.9131, 0.1748, 0.6673], ["O", 0.5282, 0.5567, 0.3566], ["O", 0.5621, 0.7391, 0.2018], ["O", 0.9911, 0.658, 0.4848], ["O", 0.2793, 0.7443, 0.8321], ["Hf", 0.9441, 0.4755, 0.8112], ["O", 0.079, 0.5873, 0.8122], ["Hf", 0.8064, 0.9122, 0.2955], ["O", 0.6717, 0.0008, 0.2153], ["Hf", 0.1785, 0.3912, 0.1747], ["O", 0.4737, 0.8769, 0.9482], ["O", 0.6693, 0.8536, 0.4087], ["O", 0.1896, 0.4401, 0.9997], ["La", 0.7726, 0.7236, 0.8722], ["Hf", 0.313, 0.0871, 0.1211], ["O", 0.976, 0.3845, 0.1543], ["O", 0.6399, 0.669, 0.539], ["La", 0.1554, 0.6226, 0.6183], ["Hf", 0.0787, 0.9332, 0.0778], ["O", 0.1647, 0.8397, 0.638], ["La", 0.9623, 0.1813, 0.223], ["La", 0.9964, 0.3032, 0.5203], ["O", 0.5989, 0.8082, 0.7675], ["Hf", 0.8051, 0.0268, 0.0141], ["O", 0.9792, 0.4835, 0.6306], ["O", 0.911, 0.0014, 0.3983], ["La", 0.5027, 0.0496, 0.8136], ["La", 0.3173, 0.754, 0.269], ["O", 0.7882, 0.2043, 0.092], ["O", 0.8986, 0.3227, 0.8926], ["O", 0.3292, 0.0985, 0.5199], ["O", 0.1365, 0.2651, 0.8136], ["La", 0.9511, 0.5836, 0.2808], ["Hf", 0.9804, 0.165, 0.8426], ["O", 0.5702, 0.2451, 0.2471], ["La", 0.6789, 0.3663, 0.3947], ["O", 0.5978, 0.6164, 0.9297], ["O", 0.3774, 0.6627, 0.0395], ["La", 0.527, 0.0564, 0.3737], ["O", 0.364, 0.2184, 0.7771], ["Hf", 0.7306, 0.1864, 0.6333], ["O", 0.82, 0.7385, 0.2666], ["Hf", 0.2267, 0.1647, 0.6745], ["Hf", 0.5691, 0.8865, 0.0968], ["O", 0.9919, 0.0966, 0.0085], ["Hf", 0.4578, 0.7133, 0.87], ["Hf", 0.1894, 0.8977, 0.8196], ["Hf", 0.3261, 0.9063, 0.5597], ["O", 0.6246, 0.2149, 0.7675], ["O", 0.6434, 0.3684, 0.0025], ["O", 0.3452, 0.4167, 0.2244], ["O", 0.052, 0.8374, 0.9254], ["Hf", 0.2897, 0.3041, 0.9248], ["O", 0.2079, 0.3105, 0.5765], ["O", 0.6252, 0.1827, 0.4885], ["La", 0.5077, 0.5178, 0.1085], ["O", 0.3193, 0.9895, 0.7295], ["O", 0.3856, 0.753, 0.4885], ["O", 0.2138, 0.233, 0.0773], ["O", 0.7464, 0.0003, 0.6133], ["Hf", 0.465, 0.5904, 0.5399], ["O", 0.2971, 0.5347, 0.4936], ["O", 0.8828, 0.5502, 0.9707], ["O", 0.9116, 0.9541, 0.153], ["O", 0.3482, 0.15, 0.2916], ["O", 0.1372, 0.2729, 0.3271], ["O", 0.1486, 0.0443, 0.2107], ["O", 0.1446, 0.5637, 0.2158], ["La", 0.1691, 0.6425, 0.9942], ["O", 0.4192, 0.4233, 0.9212], ["O", 0.1514, 0.795, 0.1584], ["O", 0.869, 0.2858, 0.3637], ["O", 0.7873, 0.5527, 0.4148], ["O", 0.5101, 0.4178, 0.5614]]}, "structure_after_r2scan": {"lattice_angstrom": [[11.28, 0.16, -0.019], [0.16, 11.668, -0.035], [-0.019, -0.035, 10.872]], "sites_fractional": [["O", 0.7421, 0.3524, 0.6124], ["Hf", 0.2196, 0.111, 0.3915], ["Hf", 0.5996, 0.2226, 0.0721], ["O", 0.8503, 0.0459, 0.8437], ["Hf", 0.654, 0.6844, 0.3515], ["Hf", 0.8594, 0.5961, 0.5903], ["O", 0.6299, 0.0584, 0.9932], ["O", 0.4581, 0.5997, 0.7216], ["La", 0.3577, 0.3601, 0.3967], ["O", 0.2363, 0.9896, 0.993], ["O", 0.0977, 0.0478, 0.7687], ["O", 0.4313, 0.9688, 0.1801], ["O", 0.2846, 0.9342, 0.3841], ["O", 0.8302, 0.7613, 0.6481], ["La", 0.5967, 0.4248, 0.7635], ["La", 0.9506, 0.9649, 0.6147], ["O", 0.4327, 0.1798, 0.0075], ["O", 0.7408, 0.4841, 0.1936], ["O", 0.4951, 0.9132, 0.5827], ["Hf", 0.8182, 0.3931, 0.0547], ["O", 0.7482, 0.8647, 0.0238], ["Hf", 0.6583, 0.8378, 0.6134], ["O", 0.0969, 0.0887, 0.5228], ["O", 0.8077, 0.5413, 0.7607], ["O", 0.9087, 0.1719, 0.662], ["O", 0.506, 0.5838, 0.339], ["O", 0.5652, 0.7675, 0.2065], ["O", 0.9967, 0.6373, 0.4816], ["O", 0.2853, 0.7492, 0.8283], ["Hf", 0.9859, 0.4718, 0.8354], ["O", 0.0601, 0.6239, 0.8138], ["Hf", 0.8056, 0.9043, 0.2967], ["O", 0.6771, 0.0052, 0.2244], ["Hf", 0.1522, 0.384, 0.1545], ["O", 0.4785, 0.8746, 0.9452], ["O", 0.6737, 0.8542, 0.4163], ["O", 0.1448, 0.4372, 0.954], ["La", 0.7793, 0.7024, 0.8904], ["Hf", 0.3172, 0.0989, 0.1176], ["O", 0.9662, 0.3616, 0.1541], ["O", 0.607, 0.6828, 0.5344], ["La", 0.1585, 0.6402, 0.6168], ["Hf", 0.0894, 0.9382, 0.0938], ["O", 0.1526, 0.8506, 0.6413], ["La", 0.9548, 0.1739, 0.243], ["La", 0.0169, 0.3032, 0.538], ["O", 0.6104, 0.7869, 0.7795], ["Hf", 0.8122, 0.0291, 0.0158], ["O", 0.9964, 0.4745, 0.6456], ["O", 0.8953, 0.9917, 0.4127], ["La", 0.506, 0.0483, 0.8072], ["La", 0.3471, 0.7725, 0.2597], ["O", 0.783, 0.2011, 0.0989], ["O", 0.9018, 0.323, 0.8917], ["O", 0.3443, 0.0796, 0.5318], ["O", 0.1249, 0.2709, 0.7745], ["La", 0.9314, 0.5679, 0.2753], ["Hf", 0.9816, 0.1683, 0.8453], ["O", 0.557, 0.301, 0.2247], ["La", 0.6823, 0.3706, 0.397], ["O", 0.6006, 0.609, 0.9403], ["O", 0.3789, 0.6635, 0.0447], ["La", 0.5261, 0.04, 0.3924], ["O", 0.3573, 0.211, 0.774], ["Hf", 0.7272, 0.1825, 0.6317], ["O", 0.8143, 0.7326, 0.2682], ["Hf", 0.2303, 0.1451, 0.6723], ["Hf", 0.5783, 0.9026, 0.0913], ["O", 0.9928, 0.1013, 0.0167], ["Hf", 0.4648, 0.7099, 0.8736], ["Hf", 0.1921, 0.8987, 0.8283], ["Hf", 0.3181, 0.898, 0.561], ["O", 0.6146, 0.2116, 0.7644], ["O", 0.6456, 0.3631, 0.9856], ["O", 0.3189, 0.4263, 0.1989], ["O", 0.0594, 0.8458, 0.9383], ["Hf", 0.2847, 0.314, 0.9042], ["O", 0.2284, 0.2619, 0.5284], ["O", 0.6329, 0.1807, 0.4736], ["La", 0.5029, 0.5038, 0.1068], ["O", 0.318, 0.9868, 0.7356], ["O", 0.3416, 0.7364, 0.4968], ["O", 0.215, 0.2411, 0.0551], ["O", 0.7197, 0.9993, 0.6336], ["Hf", 0.4511, 0.5905, 0.5379], ["O", 0.2878, 0.518, 0.5116], ["O", 0.8928, 0.5377, 0.9893], ["O", 0.9197, 0.9571, 0.1617], ["O", 0.3628, 0.162, 0.2922], ["O", 0.1352, 0.2777, 0.3103], ["O", 0.1559, 0.058, 0.2188], ["O", 0.1099, 0.5515, 0.1829], ["La", 0.1717, 0.6493, 0.9996], ["O", 0.4095, 0.4222, 0.9175], ["O", 0.1661, 0.7996, 0.165], ["O", 0.8767, 0.2943, 0.3883], ["O", 0.7732, 0.5582, 0.4352], ["O", 0.5159, 0.4281, 0.5379]]}, "run_times": ["r²SCAN and HSE06 on the channel's crystal in our DFT code (8 atoms): 8 s on 16 vCPUs (Intel Xeon).", "melt, quench and vibrations of the glass with PET-MAD, 6 runs (98 atoms): 1,473 to 1,861 s each on 4 vCPUs (AMD EPYC).", "r²SCAN relaxation of the glass in our DFT code, 6 runs (98 atoms): 194 to 507 s each on 16 vCPUs (AMD EPYC, Intel Xeon).", "levels of the glass in our DFT code, once with HSE06 and twice with dielectric-dependent PBE0, 6 runs (98 atoms): 481 to 1,260 s each on 16 vCPUs (AMD EPYC, Intel Xeon).", "melt and quench of the insulator on the channel with PET-MAD, 10 runs (264 atoms): 728 to 1,392 s each on 16 vCPUs (AMD EPYC, Intel Xeon).", "r²SCAN relaxation of the stack in our DFT code, 10 runs (360 atoms): 222 to 858 s each on 16 vCPUs (AMD EPYC, Intel Xeon)."]}